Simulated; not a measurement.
{"material": "amorphous SiO₂/largely crystalline HfO₂ with an oxide layer of 75% Lu and 25% Pm", "family": "dipole layers between amorphous silica and largely crystalline hafnia", "design": {"dopant": "Pm", "codopant": "Lu", "share": 75}, "added_cations_1e14_per_cm2": {"Lu": 5.44, "Pm": 1.81}, "method": "Learned potentials made this structure. NEP89 quenched the two films, and PET-MAD relaxed them, and then, with every mass set to 25 u, melted the middle of the stack at 5000 K, held it at 3200 K for 4.5 ps, cooled it to 1400 K in 9 ps and then to 100 K, and relaxed it. r²SCAN in our DFT code at 500 eV (PAW, Γ point, dipole correction) then relaxed it for up to 12 steps, towards 0.12 eV/Å. Atoms tagged 0 stayed where the potentials put them, and those tagged 2 moved as one body. The undoped stacks' and crystalline oxides' values were calculated beforehand in our DFT code, with the same PAW files. A threshold shift is the vacuum step of a blank, which is the same stack with a layer of HfO₂, less this stack's. The learned potential is poor for open 4f shells, so it melted La in place of Pm, and only the DFT relaxation tells the two apart. There Pm is trivalent, with its 4f electrons held in the core, so their levels are left out of the gap.", "check_against_measurements": "This method missed its check: for six elements, differences between mean shifts were 0.32 V off, where 0.25 was allowed and predicting no change gives 0.44. That supports a large change's direction, and not its size. The other quantities are unchecked. No measured shift was compared for Lu. No measured shift was compared for Pm.", "limits": "There is no silicon channel, gate metal or fixed charge, and the layer was put at the interface by hand. The potentials have no explicit long-range electrostatics. PET-MAD's energies favour large dipoles more than r²SCAN's do, so it probably exaggerates differences between layers. The slab's free faces can set its gap. The melt's height is fixed by an assumed volume for each oxide, which the added thickness mostly repeats.", "note": "This is one small glass. Its step scatters from glass to glass by 0.6 to 1.2 V, depending on the layer, so only the mean of many is a prediction. A state's shares are as our DFT code divides it among the atoms, and another division would give other shares.", "caution": "Some of these results are doubtful; see the notes after them.", "zero_of_the_shifts": "The blank only adds HfO₂ to HfO₂, which should shift nothing, yet its vacuum step lies 0.26 ± 0.05 V from that of the stack with no layer, for an unknown cause. So the zero of these shifts is unsure by about that much, and those from the blank were mostly more negative than the measured ones.", "threshold_shift_of_all_cells_V": {"mean": -0.288, "standard_error": 0.068, "cells": 128, "mean_from_the_stack_with_no_layer": -0.024}, "r2SCAN": {"vacuum_step_hafnia_less_silica_eV": -1.848, "slab_gap_eV": 3.829, "highest_filled_state_shares": {"Si": 0.0, "O": 0.88, "Hf": 0.01, "Lu": 0.1, "Pm": 0.0}, "lowest_empty_state_shares": {"Si": 0.0, "O": 0.39, "Hf": 0.61, "Lu": 0.0, "Pm": 0.0}, "threshold_shift_V": -0.065, "largest_force_left_eV_per_angstrom": 0.064, "dopants": {"Lu": {"effective_coordination_number": 5.32, "oxygen_bond_angstrom": 2.206, "share_of_its_oxygens_on_Si": 0.5, "share_of_its_oxygens_on_Hf": 0.46}, "Pm": {"effective_coordination_number": 5.36, "oxygen_bond_angstrom": 2.389, "share_of_its_oxygens_on_Si": 0.33, "share_of_its_oxygens_on_Hf": 0.67}}, "Si_O_Si_bridges": 42, "oxygens_on_one_Si": 12, "O_O_bonds": 0}, "structure_from_the_learned_potentials": {"cell_angstrom": [10.5, 10.5, 29.0], "elements": "Si Si O O O O Si Si O Si Si Si O O Si O O O O O Si Si Si O Si Si O O Si Si O Si O O O O O Si Si O O O O O O O O O O O Si O Si O O O Si O O O Si O O O O O O O O Si Si O O O O O O O O Hf Hf O Hf Hf O O Hf O O Hf Hf O O O Hf O O O O O O O Hf O O Hf Hf Hf Hf O O Hf Hf O O O Hf Hf O O O O O O Hf O O Hf Hf O O O O Hf O O Hf O O O Hf O Hf O O Lu O O Pm Lu O O Lu Pm O Lu O O O Lu O O Lu O", "tags": "01010001011101111101010101100000111011110001101110110101101000011001101012222211222222211221121212121111111222211221222111212212121221111122111111111111111111111111", "positions_angstrom": [[0.085, 1.847, 6.24], [1.089, 8.219, 9.305], [5.733, 1.923, 8.902], [1.39, 1.316, 10.732], [9.48, 2.924, 5.608], [9.494, 8.159, 6.179], [8.336, 3.964, 6.235], [1.865, 10.46, 11.51], [6.788, 7.422, 5.95], [3.204, 4.308, 11.028], [6.875, 2.066, 10.047], [4.339, 9.161, 12.55], [6.843, 3.628, 5.661], [4.007, 9.223, 14.128], [4.664, 6.794, 10.82], [3.527, 5.737, 10.347], [6.044, 6.06, 11.168], [10.26, 2.47, 12.51], [8.656, 5.58, 6.131], [9.309, 8.522, 15.681], [0.212, 9.227, 6.53], [0.592, 2.696, 11.153], [4.4, 2.756, 8.507], [2.876, 6.361, 14.666], [8.275, 7.118, 6.611], [8.822, 7.019, 9.697], [1.38, 9.157, 10.61], [4.267, 8.167, 5.168], [3.259, 9.254, 5.918], [3.869, 7.798, 8.286], [1.657, 8.867, 5.807], [5.261, 3.991, 5.922], [3.591, 3.898, 14.993], [8.399, 5.57, 10.234], [8.127, 6.172, 15.959], [4.216, 2.88, 5.296], [6.769, 1.157, 11.378], [7.996, 7.617, 15.24], [7.254, 4.97, 11.241], [3.756, 3.234, 9.922], [1.594, 2.156, 5.69], [10.28, 0.24, 6.043], [2.362, 7.375, 8.714], [4.814, 7.865, 9.598], [7.96, 7.436, 13.599], [8.092, 7.309, 8.232], [8.281, 1.652, 9.35], [3.86, 4.527, 12.507], [6.772, 3.602, 10.527], [3.715, 9.208, 7.489], [6.912, 0.189, 12.65], [8.449, 8.037, 10.941], [5.203, 6.975, 5.847], [7.802, 4.677, 12.712], [8.313, 3.641, 7.816], [6.688, 0.886, 14.075], [8.778, 8.306, 12.499], [0.012, 2.103, 7.841], [10.436, 7.11, 9.58], [4.516, 6.73, 7.287], [3.172, 1.799, 5.967], [5.078, 5.465, 5.222], [3.427, 1.845, 7.578], [1.68, 3.903, 11.322], [10.122, 3.311, 9.987], [3.462, 0.288, 5.411], [4.916, 3.97, 7.534], [3.488, 10.237, 11.662], [8.42, 9.938, 12.75], [9.313, 2.744, 8.709], [3.898, 5.162, 14.021], [0.502, 9.185, 8.149], [10.282, 1.05, 18.602], [4.289, 4.219, 22.019], [1.812, 2.463, 23.777], [4.621, 5.968, 23.831], [9.871, 2.461, 23.831], [1.812, 5.966, 23.778], [5.132, 0.998, 19.071], [9.417, 5.892, 17.912], [3.178, 9.465, 22.304], [7.061, 9.467, 23.775], [5.766, 7.714, 23.405], [0.515, 4.211, 23.406], [4.289, 0.716, 22.02], [1.761, 7.716, 21.818], [0.514, 7.712, 23.405], [5.842, 6.047, 19.987], [7.841, 2.435, 20.127], [0.517, 0.712, 23.407], [8.429, 9.464, 22.304], [4.956, 5.745, 16.776], [9.575, 0.512, 16.147], [9.541, 0.713, 22.019], [4.063, 2.422, 18.16], [7.011, 7.712, 21.818], [2.736, 0.679, 18.004], [1.812, 9.464, 23.777], [3.084, 7.676, 18.285], [7.063, 5.967, 23.778], [7.589, 0.08, 17.83], [2.848, 9.509, 20.166], [7.059, 4.32, 19.707], [7.923, 4.452, 17.914], [5.1, 2.048, 16.522], [1.653, 7.679, 19.689], [1.547, 4.359, 19.589], [3.178, 5.968, 22.304], [5.764, 0.714, 23.406], [4.62, 9.464, 23.831], [7.059, 2.464, 23.776], [4.339, 9.429, 18.636], [9.418, 9.647, 17.694], [9.872, 5.962, 23.829], [1.761, 4.215, 21.821], [1.136, 2.47, 15.995], [8.428, 2.462, 22.305], [8.428, 5.963, 22.304], [4.618, 2.468, 23.832], [8.32, 9.507, 20.168], [2.842, 4.331, 18.032], [10.295, 8.257, 13.076], [9.539, 4.21, 22.02], [0.092, 3.921, 18.22], [3.178, 2.467, 22.304], [7.011, 0.714, 21.82], [8.712, 3.159, 15.581], [5.763, 4.216, 23.407], [9.943, 2.361, 16.94], [7.009, 4.216, 21.821], [8.318, 5.945, 20.116], [1.761, 0.717, 21.819], [9.54, 7.714, 22.017], [7.061, 7.746, 19.661], [1.309, 9.332, 15.454], [2.901, 5.896, 20.179], [7.01, 0.564, 19.749], [0.493, 6.298, 16.752], [4.29, 7.716, 22.017], [9.871, 9.462, 23.831], [1.497, 0.58, 19.556], [0.542, 9.185, 18.955], [4.408, 5.985, 18.615], [5.265, 3.857, 18.881], [4.086, 7.628, 12.081], [6.337, 0.222, 16.038], [5.576, 7.796, 18.207], [2.452, 2.459, 19.962], [2.791, 0.423, 15.327], [1.79, 4.543, 15.967], [5.353, 5.846, 14.271], [8.593, 7.772, 18.196], [9.453, 3.935, 13.727], [6.462, 4.293, 15.796], [5.788, 9.37, 20.064], [0.808, 7.253, 14.822], [5.917, 9.451, 12.354], [0.475, 5.155, 14.346], [6.685, 8.515, 15.578], [4.728, 7.592, 15.591], [0.412, 6.137, 19.483], [1.39, 0.129, 13.053], [10.196, 10.19, 14.232], [4.526, 9.728, 16.637]]}, "structure_after_r2SCAN": {"cell_angstrom": [10.5, 10.5, 29.0], "elements": "Si Si O O O O Si Si O Si Si Si O O Si O O O O O Si Si Si O Si Si O O Si Si O Si O O O O O Si Si O O O O O O O O O O O Si O Si O O O Si O O O Si O O O O O O O O Si Si O O O O O O O O Hf Hf O Hf Hf O O Hf O O Hf Hf O O O Hf O O O O O O O Hf O O Hf Hf Hf Hf O O Hf Hf O O O Hf Hf O O O O O O Hf O O Hf Hf O O O O Hf O O Hf O O O Hf O Hf O O Lu O O Pm Lu O O Lu Pm O Lu O O O Lu O O Lu O", "tags": "01010001011101111101010101100000111011110001101110110101101000011001101012222211222222211221121212121111111222211221222111212212121221111122111111111111111111111111", "positions_angstrom": [[0.085, 1.847, 6.24], [1.076, 8.193, 9.284], [5.733, 1.923, 8.902], [1.37, 1.275, 10.618], [9.48, 2.924, 5.608], [9.494, 8.159, 6.179], [8.336, 3.964, 6.235], [1.886, 10.441, 11.404], [6.788, 7.422, 5.95], [3.14, 4.29, 10.962], [6.895, 2.094, 9.988], [4.315, 9.16, 12.416], [6.843, 3.628, 5.661], [3.986, 9.288, 13.988], [4.588, 6.767, 10.776], [3.44, 5.727, 10.286], [5.964, 6.038, 11.111], [10.203, 2.303, 12.42], [8.656, 5.58, 6.131], [9.141, 8.37, 15.449], [0.212, 9.227, 6.53], [0.572, 2.625, 11.097], [4.4, 2.756, 8.507], [2.738, 6.342, 14.534], [8.275, 7.118, 6.611], [8.822, 7.034, 9.674], [1.35, 9.116, 10.597], [4.267, 8.167, 5.168], [3.259, 9.254, 5.918], [3.869, 7.798, 8.286], [1.657, 8.867, 5.807], [5.261, 3.991, 5.922], [3.401, 3.862, 14.805], [8.417, 5.651, 10.392], [7.906, 6.046, 15.632], [4.216, 2.88, 5.296], [6.73, 1.225, 11.321], [7.817, 7.516, 14.954], [7.175, 4.978, 11.224], [3.725, 3.214, 9.9], [1.594, 2.156, 5.69], [10.28, 0.24, 6.043], [2.362, 7.375, 8.714], [4.803, 7.865, 9.594], [7.858, 7.403, 13.313], [8.092, 7.309, 8.232], [8.3, 1.63, 9.328], [3.838, 4.514, 12.403], [6.82, 3.648, 10.389], [3.715, 9.208, 7.489], [6.831, 0.199, 12.528], [8.422, 8.191, 10.756], [5.203, 6.975, 5.847], [7.553, 4.564, 12.728], [8.313, 3.641, 7.816], [6.55, 0.904, 13.924], [8.705, 8.363, 12.323], [0.012, 2.103, 7.841], [10.438, 7.067, 9.552], [4.516, 6.73, 7.287], [3.172, 1.799, 5.967], [5.078, 5.465, 5.222], [3.427, 1.845, 7.578], [1.644, 3.831, 11.32], [10.1, 3.33, 9.985], [3.462, 0.288, 5.411], [4.916, 3.97, 7.534], [3.507, 10.232, 11.486], [8.338, 9.972, 12.639], [9.313, 2.744, 8.709], [3.766, 5.156, 13.9], [0.502, 9.185, 8.149], [9.997, 0.87, 18.274], [3.895, 4.037, 21.703], [1.419, 2.282, 23.46], [4.228, 5.787, 23.514], [9.477, 2.28, 23.515], [1.419, 5.784, 23.461], [4.82, 0.83, 18.781], [9.106, 5.725, 17.594], [2.785, 9.284, 21.988], [6.668, 9.286, 23.459], [5.373, 7.533, 23.089], [0.121, 4.029, 23.09], [3.895, 0.535, 21.704], [1.367, 7.535, 21.502], [0.12, 7.531, 23.089], [5.513, 5.9, 19.676], [7.513, 2.264, 19.818], [0.123, 0.53, 23.09], [8.036, 9.283, 21.987], [4.811, 5.482, 16.589], [9.179, 0.4, 15.829], [9.147, 0.532, 21.702], [3.785, 2.276, 17.852], [6.618, 7.53, 21.502], [2.439, 0.558, 17.689], [1.419, 9.282, 23.46], [2.79, 7.484, 17.975], [6.669, 5.786, 23.462], [7.317, -0.095, 17.565], [2.498, 9.332, 19.854], [6.719, 4.146, 19.39], [7.527, 4.342, 17.584], [4.853, 1.934, 16.249], [1.319, 7.492, 19.349], [1.207, 4.181, 19.29], [2.784, 5.786, 21.988], [5.37, 0.533, 23.09], [4.227, 9.283, 23.514], [6.665, 2.282, 23.459], [4.023, 9.276, 18.376], [9.146, 9.467, 17.354], [9.478, 5.781, 23.512], [1.368, 4.034, 21.504], [0.908, 2.285, 15.652], [8.034, 2.28, 21.988], [8.035, 5.781, 21.987], [4.225, 2.287, 23.516], [7.968, 9.321, 19.885], [2.518, 4.156, 17.737], [10.214, 8.311, 12.906], [9.145, 4.029, 21.704], [-0.253, 3.745, 17.933], [2.785, 2.286, 21.987], [6.617, 0.533, 21.503], [8.539, 3.137, 15.351], [5.37, 4.035, 23.091], [9.725, 2.186, 16.63], [6.615, 4.035, 21.504], [7.973, 5.77, 19.813], [1.368, 0.536, 21.503], [9.146, 7.532, 21.7], [6.74, 7.574, 19.329], [1.09, 9.312, 15.321], [2.541, 5.715, 19.879], [6.686, 0.396, 19.441], [0.237, 6.135, 16.506], [3.896, 7.535, 21.701], [9.477, 9.281, 23.514], [1.191, 0.415, 19.233], [0.244, 9.004, 18.602], [4.081, 5.776, 18.332], [4.879, 3.66, 18.754], [4.012, 7.613, 12.03], [6.103, 0.105, 15.791], [5.263, 7.646, 17.85], [2.104, 2.286, 19.686], [2.651, 0.307, 15.132], [1.546, 4.398, 15.675], [5.223, 5.833, 14.143], [8.295, 7.605, 17.901], [9.33, 3.851, 13.524], [6.335, 4.228, 15.439], [5.46, 9.185, 19.765], [0.637, 7.222, 14.652], [5.891, 9.434, 12.184], [0.32, 5.138, 14.058], [6.522, 8.419, 15.321], [4.578, 7.491, 15.538], [0.07, 5.96, 19.184], [1.47, 0.133, 12.966], [10.136, 10.26, 13.993], [4.283, 9.624, 16.424]]}, "notes_on_the_results": {"known_limit": "Where our DFT code holds a lanthanide's 4f shell in the core, it uses pslibrary's PAW files with an added f projector. That projector was set by agreement with VASP, so a repeat in VASP isn't wholly independent. "}, "run_times": ["melt and quench of 2 cells with the learned potential PET-MAD, 64 runs (164 atoms): 2,552 to 5,030 s each on 4 vCPUs (AMD EPYC, Intel Xeon).", "r²SCAN relaxation in our DFT code, 128 runs (164 atoms): 147 to 1,136 s each on 16 vCPUs (AMD EPYC, Intel Xeon).", "HSE06 single point in our DFT code, 4 runs (164 atoms): 464 to 1,301 s each on 16 vCPUs (AMD EPYC, Intel Xeon)."]}